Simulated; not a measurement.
{"formula": "CdP4", "space_group": "P2_1/c", "property": "the band gap in the modified Becke–Johnson potential, a semilocal stand-in for a hybrid", "method": {"name": "the mBJ potential, starting from the crystal as relaxed in r²SCAN", "program": "VASP 6.6.1", "run_in": "mBJ", "in_general": "Tran and Blaha's potential (2009) is made for gaps. It is self-consistent on the ground state's structure and magnetic order, without spin–orbit coupling. In our tests against measured gaps, it erred by 0.2 eV without bias for 29 common s–p semiconductors, where r²SCAN was 0.55 too low. mBJ averaged 0.7 too low for wide-gap insulators, 0.4 for empty d shells and 1.3 for copper(I). Open d shells can be far off. VASP gives the potential and its levels, and our own scripts find the band edges.", "caveats": ["The authors of mBJ fitted its two parameters to the measured band gaps of 23 solids, and this crystal may have been among them."]}, "values": {"band_gap_in_mBJ_in_eV": 0.91, "excess_of_the_least_direct_gap_over_the_band_gap_in_mBJ_in_eV": 0.15}, "structure": {"cell": {"a": 5.29, "b": 5.176, "c": 7.662, "beta": 99.48}, "sites": [["Cd", "2a", 0, 0, 0], ["P", "4e", 0.2622, 0.2104, 0.7517], ["P", "4e", 0.3995, 0.602, 0.1002]], "relaxed_in": "r²SCAN", "starting_structure": "a measured one from the Crystallography Open Database"}, "notes_on_the_results": {"notes": ["Band gap in mBJ, by VASP, on the structure that r²SCAN gave: 0.91 eV, indirect, from Γ to a point near k = (0.09, 0, −0.2). At their nearest, the two edges' k-points lie 0.19 Å⁻¹ apart. The least direct gap is 1.06 eV, at a point near k = (0.04, 0, −0.02). Here k is in the reciprocal axes of the conventional cell.", "The potential's strength c, which follows from the cell's mean of |∇ρ|/ρ, is 1.20. Becke and Johnson's own potential has c = 1.", "Band gap in r²SCAN itself, by our DFT code in the ground state: 0.62 eV, indirect, from Γ to a point near k = (0.11, 0, −0.21)."]}, "run_times": {"this_calculation": ["VASP, mBJ ground state and band-edge search (10 atoms, 90 k-points): 2.7 min on 16 vCPUs (Intel Xeon)."]}}